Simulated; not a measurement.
{"material": "Ba₀.₅Pb₀.₅TiO₃/LaAl₀.₅Sc₀.₅O₃ on DyScO₃(001)", "family": "junctions of perovskite oxides", "design": {"substrate": "DyScO3", "face": "001", "first": "Ba0.5Pb0.5TiO3", "second": "LaAl0.5Sc0.5O3"}, "junction": "Ba₀.₅Pb₀.₅TiO₃/LaAl₀.₅Sc₀.₅O₃ on DyScO₃(001)", "structure": "perovskite", "substrate": "DyScO₃", "face": "(001)", "method": {"program": "dft", "version": "0.2.0 for most permittivities and relaxations of superlattices", "settings": "PAW at 520 eV. Each layer is relaxed in r²SCAN as a strained bulk crystal. Its band edges are those of a dielectric-dependent hybrid, which is PBE0 with its share of exact exchange set once to the inverse of the layer's electronic permittivity in r²SCAN. r²SCAN adds the shifts from a finer k-mesh and from spin–orbit coupling. The potentials at the atoms of an r²SCAN superlattice line up the two layers, whose middles are held while the interfaces relax, and the barriers are the mean of its two interfaces'."}, "check_against_measurements": {"summary": "The barrier for holes was compared with five measured junctions (Schafranek et al., 2011; Treske et al., 2015; Baniecki et al., 2017; Kim et al., 2019; Hoffmann et al., 2026), which are too few for a verdict. Two of the five are photoemission values that their authors think 0.3 and 0.4 eV too small, and two more junctions were left out since laboratories disagree. Its mean error was 0.58 eV in a value, more than the measured values' mean size of 0.34 eV, and 0.43 eV in a change between two junctions, which beats predicting no change (0.73 eV) only through one of the five. Two barriers calculated as 1.1 eV were measured as 0.16 and 0.30 eV, and one calculated as −0.54 eV as 0.15 eV. HSE06, which hadn't been chosen beforehand, did better on the same five, with 0.37 eV in a value and 0.16 eV in a change. The barrier for electrons did worse than predicting no change, with a mean error of 1.2 eV on six junctions, whose values were derived from valence offsets and gaps, or from tunnelling fits that their authors call underestimates (Kim et al., 2017 and 2019; Cho et al., 2021). Alloys and the gaps are unchecked.", "properties": {"barrier for holes": {"bar": "missed, with too few cases, an error in a change of 0.43 eV, against a bar of 0.35 and 0.73 for predicting no change, and an error in a value of 0.58 eV, against a bar of 0.17", "least_change_taken_as_resolved": "0.75 eV"}}, "failed": {"barrier for electrons": "an error in a change of 0.83 eV, against a bar of 0.13 and 0.27 for predicting no change"}}, "warnings": "An alloy is one small ordered cell, the interfaces are undoped, and the atoms don't vibrate. Whether a layer could be grown, or would relax its strain, separate or take another structure, is untested. Each bulk layer keeps a centre of inversion, so a ferroelectric is calculated unpolarised. The superlattice's free planes can polarise. In five junctions with a titanate, barring their moves in the plane changed the r²SCAN line-up by up to 0.05 eV. Relaxed in the DFT code's r²SCAN, eleven alloys' lattice constants lay from 0.1% below to 0.8% above the interpolated ones, so an alloy's strains can be out by that much. Two B cations in equal amounts are in rock-salt order, whose gap may be far from a random alloy's. The layers share an AO plane at one interface and a BO₂ plane at the other, and the barriers are the mean of the two. Those planes leave no charge even where the cations' valences differ, so any electron gas is left out.", "definitions": "The barrier for electrons is the second layer's conduction edge less the first's, and that for holes is the first's valence edge less the second's. Of the four methods, the last is the result, and the only one that the check against measurements speaks of. The substrate only sets the lattice in the plane. Strain is positive under tension, against a lattice that in an alloy is interpolated linearly between calculated ones.", "barriers_from_the_first_layer_into_the_second_eV": {"r²SCAN": {"electrons": 2.611, "holes": 0.392}, "HSE06": {"electrons": 2.559, "holes": 0.706}, "dielectric-dependent hybrid": {"electrons": 2.805, "holes": 0.99}, "that hybrid with spin–orbit coupling": {"electrons": 2.838, "holes": 0.997}}, "calculated_alignment": "straddling (type I)", "layers": [{"material": "Ba₀.₅Pb₀.₅TiO₃", "is_an_ordered_model_of_an_alloy": true, "strains_along_the_cell_vectors_in_the_plane_percent": [-0.7, -0.7], "principal_strains_in_the_plane_percent": [-0.7, -0.7], "strain_along_the_growth_percent": 0.57, "mean_bonds_A": {"Ti–O": 1.977}, "mean_B_O_B_angles_degrees": {"in the plane": 179.4, "across the plane": 180.0}, "electronic_permittivity_r2scan": 6.73, "share_of_exact_exchange": 0.149, "orbitals_of_the_edges_r2scan": {"valence": {"O 2p": 0.744, "Pb 6s": 0.255}, "conduction": {"Ti 3d": 0.999}}, "gap_eV": {"r²SCAN": 1.811, "HSE06": 2.61, "dielectric-dependent hybrid": 2.558, "that hybrid with spin–orbit coupling": 2.521}, "structure_before_relaxing_A": {"symbols": ["O", "O", "O", "O", "O", "O", "O", "O", "O", "O", "O", "O", "Ti", "Ti", "Ti", "Ti", "Ba", "Pb", "Ba", "Pb"], "cell": [[5.567, 0.0, 0.0], [0.0, 5.567, 0.0], [0.0, 0.0, 7.962282]], "positions": [[1.252575, 1.530925, -0.199034], [4.036075, 1.252575, 0.199034], [1.530925, 4.314425, -0.199034], [4.314425, 4.036075, 0.199034], [0.278382, 0.0, 1.99057], [2.505118, 2.7835, 1.99057], [1.252575, 1.530925, 4.180175], [4.036075, 1.252575, 3.782107], [1.530925, 4.314425, 4.180175], [4.314425, 4.036075, 3.782107], [-0.278382, 0.0, 5.971711], [3.061882, 2.7835, 5.971711], [0.0, 0.0, 0.0], [2.7835, 2.7835, 0.0], [0.0, 0.0, 3.981141], [2.7835, 2.7835, 3.981141], [2.7835, 0.0, 1.99057], [0.0, 2.7835, 1.99057], [2.7835, 0.0, 5.971711], [0.0, 2.7835, 5.971711]]}, "structure_after_relaxing_A": {"symbols": ["O", "O", "O", "O", "O", "O", "O", "O", "O", "O", "O", "O", "Ti", "Ti", "Ti", "Ti", "Ba", "Pb", "Ba", "Pb"], "cell": [[5.567, 0.0, 0.0], [0.0, 5.567, 0.0], [0.0, 0.0, 7.974102]], "positions": [[1.384466, 1.399039, 7.974023], [4.182568, 1.399061, 0.000162], [1.384432, 4.167939, 7.97394], [4.182534, 4.167961, 7.9e-05], [0.000183, -9.1e-05, 1.993526], [2.783188, 2.783581, 1.993526], [1.384466, 1.399039, 3.98713], [4.182568, 1.399061, 3.986889], [1.384432, 4.167939, 3.987213], [4.182534, 4.167961, 3.986972], [5.566817, 9.1e-05, 5.980577], [2.783812, 2.783419, 5.980577], [0.0, 0.0, 0.0], [2.7835, 2.7835, 0.0], [0.0, 0.0, 3.987051], [2.7835, 2.7835, 3.987051], [2.783563, 2.3e-05, 1.993526], [0.000244, 2.783577, 1.993526], [2.783437, -2.3e-05, 5.980577], [-0.000244, 2.783423, 5.980577]]}}, {"material": "LaAl₀.₅Sc₀.₅O₃", "is_an_ordered_model_of_an_alloy": true, "strains_along_the_cell_vectors_in_the_plane_percent": [0.34, 0.34], "principal_strains_in_the_plane_percent": [0.34, 0.34], "strain_along_the_growth_percent": -0.21, "mean_bonds_A": {"Al–O": 1.922, "Sc–O": 2.083}, "mean_B_O_B_angles_degrees": {"in the plane": 158.4, "across the plane": 155.8}, "electronic_permittivity_r2scan": 4.54, "share_of_exact_exchange": 0.22, "orbitals_of_the_edges_r2scan": {"valence": {"O 2p": 0.953, "La 5p": 0.021, "La 5d": 0.02}, "conduction": {"O 2p": 0.03, "Sc 3d": 0.364, "La 5d": 0.075, "La 4f": 0.527}}, "gap_eV": {"r²SCAN": 4.813, "HSE06": 5.876, "dielectric-dependent hybrid": 6.353, "that hybrid with spin–orbit coupling": 6.357}, "structure_before_relaxing_A": {"symbols": ["O", "O", "O", "O", "O", "O", "O", "O", "O", "O", "O", "O", "Al", "Sc", "Sc", "Al", "La", "La", "La", "La"], "cell": [[5.567, 0.0, 0.0], [0.0, 5.567, 0.0], [0.0, 0.0, 7.829922]], "positions": [[1.252575, 1.530925, -0.195749], [4.036075, 1.252575, 0.195749], [1.530925, 4.314425, -0.195749], [4.314425, 4.036075, 0.195749], [0.278348, 0.0, 1.957481], [2.505152, 2.7835, 1.957481], [1.252575, 1.530925, 4.110711], [4.036075, 1.252575, 3.719212], [1.530925, 4.314425, 4.110711], [4.314425, 4.036075, 3.719212], [-0.278348, 0.0, 5.872442], [3.061848, 2.7835, 5.872442], [0.0, 0.0, 0.0], [2.7835, 2.7835, 0.0], [0.0, 0.0, 3.914961], [2.7835, 2.7835, 3.914961], [2.7835, 0.0, 1.957481], [0.0, 2.7835, 1.957481], [2.7835, 0.0, 5.872442], [0.0, 2.7835, 5.872442]]}, "structure_after_relaxing_A": {"symbols": ["O", "O", "O", "O", "O", "O", "O", "O", "O", "O", "O", "O", "Al", "Sc", "Sc", "Al", "La", "La", "La", "La"], "cell": [[5.567, 0.0, 0.0], [0.0, 5.567, 0.0], [0.033161, 0.0, 7.82952]], "positions": [[1.213445, 1.491466, 7.518875], [4.0932, 1.189056, 0.307092], [1.506961, 4.377944, 7.522428], [4.386716, 4.075534, 0.310645], [0.420783, 0.068559, 1.873527], [2.379297, 2.852059, 2.041233], [1.326281, 1.594444, 4.221852], [3.980365, 1.292034, 3.604115], [1.619797, 4.274966, 4.225405], [4.273881, 3.972556, 3.607668], [5.179378, -0.068559, 5.955993], [3.220864, 2.714941, 5.788287], [-0.0, -0.0, 0.0], [2.7835, 2.7835, -0.0], [0.016581, -0.0, 3.91476], [2.800081, 2.7835, 3.91476], [2.825956, -0.130135, 1.963485], [-0.025876, 2.653365, 1.951274], [2.774205, 0.130135, 5.866034], [0.059037, 2.913635, 5.878245]]}}], "superlattice": {"thicknesses_A": {"Ba₀.₅Pb₀.₅TiO₃": 21.9, "LaAl₀.₅Sc₀.₅O₃": 25.4}, "atoms_held": [1, 3, 6, 8, 11, 14, 17, 20, 23, 26, 29, 31, 34, 36, 39, 42, 45, 48, 51, 53, 56, 59, 63, 66, 70, 73, 76, 79, 82, 85, 89, 92, 95, 98, 102, 105, 108, 111, 115, 118], "structure_before_relaxing_A": {"symbols": ["O", "O", "O", "O", "O", "O", "O", "O", "O", "O", "O", "O", "O", "O", "O", "O", "O", "O", "O", "O", "O", "O", "O", "O", "O", "O", "O", "O", "O", "O", "O", "O", "O", "Ti", "Ti", "Ti", "Ti", "Ti", "Ti", "Ti", "Ti", "Ti", "Ti", "Ti", "Ba", "Ba", "Ba", "Pb", "Pb", "Pb", "Ba", "Ba", "Pb", "Pb", "Pb", "O", "O", "O", "O", "O", "O", "O", "O", "O", "O", "O", "O", "O", "O", "O", "O", "O", "O", "O", "O", "O", "O", "O", "O", "O", "O", "O", "O", "O", "O", "O", "O", "O", "O", "O", "O", "O", "O", "O", "Al", "Al", "Al", "Sc", "Sc", "Sc", "Sc", "Sc", "Sc", "Sc", "Al", "Al", "Al", "La", "La", "La", "La", "La", "La", "La", "La", "La", "La", "La", "La", "La"], "cell": [[5.567, 0.0, 0.0], [0.0, 5.567, 0.0], [0.107773, 0.0, 47.37472]], "positions": [[1.492239, 1.399039, 47.374641], [1.384466, 1.399039, 7.974023], [1.384466, 1.399039, 15.948125], [4.182568, 1.399061, 7.974264], [4.182568, 1.399061, 15.948366], [1.492205, 4.167939, 47.374558], [1.384432, 4.167939, 7.97394], [1.384432, 4.167939, 15.948042], [4.182534, 4.167961, 7.974181], [4.182534, 4.167961, 15.948283], [5.567183, 5.566909, 1.993526], [5.567183, 5.566909, 9.967628], [5.567183, 5.566909, 17.94173], [2.783188, 2.783581, 1.993526], [2.783188, 2.783581, 9.967628], [2.783188, 2.783581, 17.94173], [1.384466, 1.399039, 3.98713], [1.384466, 1.399039, 11.961232], [1.384466, 1.399039, 19.935334], [4.182568, 1.399061, 3.986889], [4.182568, 1.399061, 11.960991], [4.182568, 1.399061, 19.935093], [1.384432, 4.167939, 3.987213], [1.384432, 4.167939, 11.961315], [1.384432, 4.167939, 19.935417], [4.182534, 4.167961, 3.986972], [4.182534, 4.167961, 11.961074], [4.182534, 4.167961, 19.935176], [5.566817, 9.1e-05, 5.980577], [5.566817, 9.1e-05, 13.954679], [2.783812, 2.783419, 5.980577], [2.783812, 2.783419, 13.954679], [2.783812, 2.783419, 21.928781], [-0.0, 0.0, -0.0], [5.567, 0.0, 7.974102], [5.567, 0.0, 15.948204], [2.7835, 2.7835, 7.974102], [2.7835, 2.7835, 15.948204], [5.567, 0.0, 3.987051], [5.567, 0.0, 11.961153], [5.567, 0.0, 19.935255], [2.7835, 2.7835, 3.987051], [2.7835, 2.7835, 11.961153], [2.7835, 2.7835, 19.935255], [2.783563, 2.3e-05, 1.993526], [2.783563, 2.3e-05, 9.967628], [2.783563, 2.3e-05, 17.94173], [5.567244, 2.783577, 1.993526], [5.567244, 2.783577, 9.967628], [5.567244, 2.783577, 17.94173], [2.783437, 5.566977, 5.980577], [2.783437, 5.566977, 13.954679], [5.566756, 2.783423, 5.980577], [5.566756, 2.783423, 13.954679], [5.566756, 2.783423, 21.928781], [1.188574, 1.491466, 23.575516], [1.221735, 1.491466, 31.405036], [1.254896, 1.491466, 39.234556], [4.10149, 1.189056, 24.193253], [4.134651, 1.189056, 32.022773], [4.167812, 1.189056, 39.852293], [4.0932, 1.189056, 0.307092], [1.48209, 4.377944, 23.579069], [1.515251, 4.377944, 31.408589], [1.548412, 4.377944, 39.238109], [4.395006, 4.075534, 24.196806], [4.428167, 4.075534, 32.026326], [4.461328, 4.075534, 39.855846], [4.386716, 4.075534, 0.310645], [0.429073, 0.068559, 25.759688], [0.462234, 0.068559, 33.589208], [0.495395, 0.068559, 41.418728], [2.387587, 2.852059, 25.927394], [2.420748, 2.852059, 33.756914], [2.453909, 2.852059, 41.586434], [1.334571, 1.594444, 28.108013], [1.367732, 1.594444, 35.937533], [1.400893, 1.594444, 43.767053], [3.988655, 1.292034, 27.490276], [4.021816, 1.292034, 35.319796], [4.054977, 1.292034, 43.149316], [1.628087, 4.274966, 28.111566], [1.661248, 4.274966, 35.941086], [1.694409, 4.274966, 43.770606], [4.282171, 3.972556, 27.493829], [4.315332, 3.972556, 35.323349], [4.348493, 3.972556, 43.152869], [5.154507, 5.498441, 22.012634], [5.187668, 5.498441, 29.842154], [5.220829, 5.498441, 37.671674], [5.25399, 5.498441, 45.501194], [3.229154, 2.714941, 29.674448], [3.262315, 2.714941, 37.503968], [3.295476, 2.714941, 45.333488], [5.57529, 0.0, 23.886161], [5.608451, 0.0, 31.715681], [5.641612, 0.0, 39.545201], [2.79179, 2.7835, 23.886161], [2.824951, 2.7835, 31.715681], [2.858112, 2.7835, 39.545201], [2.7835, 2.7835, 0.0], [5.591871, 0.0, 27.800921], [5.625032, 0.0, 35.630441], [5.658193, 0.0, 43.459961], [2.808371, 2.7835, 27.800921], [2.841532, 2.7835, 35.630441], [2.874693, 2.7835, 43.459961], [2.834246, 5.436865, 25.849646], [2.867407, 5.436865, 33.679166], [2.900568, 5.436865, 41.508686], [5.549414, 2.653365, 25.837435], [5.582575, 2.653365, 33.666955], [5.615736, 2.653365, 41.496475], [2.749334, 0.130135, 21.922675], [2.782495, 0.130135, 29.752195], [2.815656, 0.130135, 37.581715], [2.848817, 0.130135, 45.411235], [5.634327, 2.913635, 29.764406], [0.100488, 2.913635, 37.593926], [0.133649, 2.913635, 45.423446]]}, "structure_after_relaxing_A": {"symbols": ["O", "O", "O", "O", "O", "O", "O", "O", "O", "O", "O", "O", "O", "O", "O", "O", "O", "O", "O", "O", "O", "O", "O", "O", "O", "O", "O", "O", "O", "O", "O", "O", "O", "Ti", "Ti", "Ti", "Ti", "Ti", "Ti", "Ti", "Ti", "Ti", "Ti", "Ti", "Ba", "Ba", "Ba", "Pb", "Pb", "Pb", "Ba", "Ba", "Pb", "Pb", "Pb", "O", "O", "O", "O", "O", "O", "O", "O", "O", "O", "O", "O", "O", "O", "O", "O", "O", "O", "O", "O", "O", "O", "O", "O", "O", "O", "O", "O", "O", "O", "O", "O", "O", "O", "O", "O", "O", "O", "O", "Al", "Al", "Al", "Sc", "Sc", "Sc", "Sc", "Sc", "Sc", "Sc", "Al", "Al", "Al", "La", "La", "La", "La", "La", "La", "La", "La", "La", "La", "La", "La", "La"], "cell": [[5.567, 0.0, 0.0], [0.0, 5.567, 0.0], [0.107773, 0.0, 47.37472]], "positions": [[1.332557, 1.462892, 47.029225], [1.384466, 1.399039, 7.974023], [1.382754, 1.347272, 15.937164], [4.182568, 1.399061, 7.974264], [4.174691, 1.356334, 15.975946], [1.599551, 4.375058, 47.034196], [1.384432, 4.167939, 7.97394], [1.36427, 4.108119, 15.928992], [4.182534, 4.167961, 7.974181], [4.168591, 4.118135, 15.97581], [5.640404, 5.550882, 1.992034], [5.567183, 5.566909, 9.967628], [5.621879, 5.452675, 17.945217], [2.81314, 2.77863, 2.088444], [2.783188, 2.783581, 9.967628], [2.68129, 2.788397, 17.946638], [1.428645, 1.370415, 4.042183], [1.384466, 1.399039, 11.961232], [1.436023, 1.292239, 20.103742], [4.225051, 1.376317, 3.994102], [4.182568, 1.399061, 11.960991], [4.1734, 1.342741, 19.865007], [1.422197, 4.165469, 4.0378], [1.384432, 4.167939, 11.961315], [1.427631, 4.163271, 20.116942], [4.241748, 4.159613, 3.963946], [4.182534, 4.167961, 11.961074], [4.153056, 4.17173, 19.897509], [5.551381, -0.024574, 5.995255], [5.566817, 9.1e-05, 13.954679], [2.873282, 2.788768, 6.006132], [2.783812, 2.783419, 13.954679], [2.985442, 2.678553, 21.840848], [-0.056842, 0.035483, 0.004944], [5.567, 0.0, 7.974102], [5.575198, 0.099262, 15.963695], [2.7835, 2.7835, 7.974102], [2.784757, 2.849065, 15.955432], [5.507887, 0.038879, 4.011384], [5.567, 0.0, 11.961153], [5.54881, 0.106327, 20.016985], [2.649511, 2.791299, 3.999173], [2.7835, 2.7835, 11.961153], [2.829686, 2.867615, 19.953039], [2.746902, 0.006661, 2.009391], [2.783563, 2.3e-05, 9.967628], [2.784015, 0.044601, 17.953928], [5.352086, 2.884101, 2.094915], [5.567244, 2.783577, 9.967628], [5.607567, 2.988279, 17.901322], [2.762169, 5.570879, 6.000264], [2.783437, 5.566977, 13.954679], [5.441647, 2.825749, 6.026184], [5.566756, 2.783423, 13.954679], [5.64689, 2.891276, 22.010203], [1.235611, 1.454118, 23.699726], [1.221735, 1.491466, 31.405036], [1.260717, 1.487016, 39.21602], [4.107721, 1.150145, 24.132674], [4.134651, 1.189056, 32.022773], [4.171519, 1.196557, 39.832212], [4.056818, 1.195691, 0.006551], [1.556857, 4.416084, 23.624986], [1.515251, 4.377944, 31.408589], [1.54237, 4.372889, 39.227577], [4.423617, 4.079059, 24.142904], [4.428167, 4.075534, 32.026326], [4.452493, 4.082819, 39.840886], [4.409157, 4.020903, 0.098711], [0.407235, 0.031153, 25.776971], [0.462234, 0.068559, 33.589208], [0.490916, 0.075146, 41.377675], [2.420879, 2.865998, 25.931017], [2.420748, 2.852059, 33.756914], [2.450908, 2.840013, 41.55727], [1.33355, 1.603123, 28.090364], [1.367732, 1.594444, 35.937533], [1.381463, 1.598921, 43.724186], [3.990223, 1.284618, 27.485924], [4.021816, 1.292034, 35.319796], [4.040329, 1.288117, 43.131907], [1.645413, 4.281408, 28.113826], [1.661248, 4.274966, 35.941086], [1.687183, 4.2829, 43.696088], [4.304003, 3.955803, 27.504525], [4.315332, 3.972556, 35.323349], [4.343453, 3.968963, 43.113341], [5.3062, 5.538196, 21.928645], [5.190173, 5.499386, 29.844752], [5.220829, 5.498441, 37.671674], [5.287373, 5.471457, 45.40778], [3.230733, 2.706185, 29.675648], [3.262315, 2.714941, 37.503968], [3.246495, 2.746443, 45.283146], [5.622985, -0.009698, 23.89986], [5.608451, 0.0, 31.715681], [5.638989, 0.002747, 39.524697], [2.806175, 2.766969, 23.903822], [2.824951, 2.7835, 31.715681], [2.857333, 2.783342, 39.529934], [2.763705, 2.817547, -0.028818], [5.593021, -0.004686, 27.804742], [5.625032, 0.0, 35.630441], [5.661451, -0.00325, 43.391239], [2.822362, 2.784391, 27.804671], [2.841532, 2.7835, 35.630441], [2.855099, 2.789864, 43.421607], [2.833304, 5.436903, 25.83946], [2.867407, 5.436865, 33.679166], [2.89602, 5.438835, 41.476214], [5.571661, 2.64912, 25.829073], [5.582575, 2.653365, 33.666955], [5.614753, 2.657741, 41.472613], [2.799868, 0.096017, 21.946169], [2.785412, 0.132112, 29.753484], [2.815656, 0.130135, 37.581715], [2.849101, 0.142384, 45.344375], [5.638092, 2.91373, 29.760393], [0.100488, 2.913635, 37.593926], [0.090435, 2.911178, 45.395042]]}}, "run_times": ["r²SCAN relaxation of a strained layer in the DFT code, 4 runs (20 atoms): 54 to 122 s each on 16 vCPUs (AMD EPYC, Intel Xeon).", "r²SCAN bands and permittivity of a strained layer in the DFT code, 2 runs (20 atoms): 78 to 135 s each on 16 vCPUs (AMD EPYC, Intel Xeon).", "r²SCAN, HSE06, dielectric-dependent hybrid and spin–orbit levels of a strained layer in the DFT code, 2 runs (20 atoms): 164 to 199 s each on 16 vCPUs (AMD EPYC).", "r²SCAN relaxation of the superlattice (120 atoms): 468 s on 16 vCPUs (Intel Xeon)."]}